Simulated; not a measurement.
{"material": "Cmc2₁ Si₂N₂O(100) on Fm-3m Pt(111)", "what": "A dielectric film's permittivity, and the inverse capacitance of its ideal interface, calculated in r²SCAN+rVV10", "check_against_measurements": "The interface capacitance from this method failed its check against measurements, so it is only an ideal, abrupt interface's and shouldn't be taken for a real device's. On six measured capacitors it did worse than guessing, being about 60 m²/F too low for two of amorphous Al₂O₃, for which sapphire stood in, and from 7 too low to 9 too high for the others. The permittivities were far better than guessing, but also missed the bars that were set beforehand: the static one through a few crystals with soft modes, and the electronic one narrowly.", "cell": {"method": "Both lattices are from r²SCAN+rVV10 in VASP, and the electrode is strained to fit the film. This is the pair's smallest fit, whose faces needn't be those that would grow. The learned potential PET-MAD, with D3's dispersion, relaxed 32 placings and chose the endings and how the two lie. r²SCAN+rVV10 in our DFT code then relaxed the stack to 0.01 eV/Å, within any symmetry that it nearly had, and with the electrode's last 3 Å held where that potential left it. The DFT runs have no spin. It wasn't searched for unstable modes, and nothing tests whether the two would react.", "film": {"bulk_lattice_lengths_A": [8.874, 5.489, 4.849], "atoms": 50, "thickness_between_outer_atoms_A": 22.0, "plane_at_the_interface_before_relaxing": "1 O"}, "electrode": {"bulk_lattice_lengths_A": [3.935, 3.935, 3.935], "atoms": 20, "thickness_between_outer_atoms_A": 9.5, "plane_at_the_interface_before_relaxing": "4 Pt", "strain_in_the_plane": "+0.6% and −1.4%"}, "shortest_distance_across": "2.05 Å, from the electrode's Pt to the film's O"}, "with_frozen_ions": {"method": "r²SCAN+rVV10, with electrons and then holes drawn in by a charged sheet over the film. The ions are frozen.", "program": "our DFT code", "no_value": "The gate changed the filling of the film's own levels by more than our limit, which is 2% of the added carriers, with both electrons and holes. That says nothing of a real stack's leakage, since this functional's gaps are too narrow and the levels may belong to the film's cut faces."}, "bulk_crystal": {"method": "The dielectric response of the film's bulk crystal in r²SCAN+rVV10, along the film's normal, at 0 K and in a fixed cell", "program": "our DFT code", "known_error": "Against measurements, the electronic value was 5% too high on average (41 crystals). The static one was a median of 5% off (43), but up to 60% too high where a mode is soft, and over three times too high in rutile.", "pressure_at_this_lattice_GPa": -0.4, "static_permittivity": 5.38, "electronic_permittivity": 3.03}, "structure": {"about": "As relaxed above. The first 50 atoms are the film's.", "cell_in_the_plane_A": [[4.849, 0.0], [0.0, 5.489]], "symbols": "O Si Si N N N N Si Si O O Si Si N N N N Si Si O O Si Si N N N N Si Si O O Si Si N N N N Si Si O O Si Si N N N N Si Si O Pt Pt Pt Pt Pt Pt Pt Pt Pt Pt Pt Pt Pt Pt Pt Pt Pt Pt Pt Pt", "positions_A": "0.24 1.56 38.66; -0.04 1.89 37.20; 2.30 3.51 36.68; 3.12 2.09 36.63; 0.66 3.47 36.64; 0.65 0.75 36.00; 3.11 4.86 36.15; 2.32 0.86 35.72; -0.06 4.73 35.72; 0.12 4.30 34.16; 2.64 1.14 34.15; 4.75 4.65 32.59; 2.34 0.82 32.59; 3.08 4.79 32.22; 0.66 0.68 32.24; 0.66 3.42 31.65; 3.08 2.05 31.65; 2.33 3.56 31.28; 4.76 1.90 31.29; 0.17 1.55 29.73; 2.60 3.91 29.72; 4.75 1.90 28.16; 2.33 3.56 28.15; 3.08 2.04 27.80; 0.65 3.42 27.81; 0.66 0.67 27.21; 3.08 4.79 27.21; 2.33 0.82 26.84; 4.75 4.64 26.86; 0.17 4.28 25.30; 2.60 1.16 25.28; 4.75 4.62 23.73; 2.33 0.80 23.72; 3.08 4.77 23.37; 0.65 0.65 23.38; 0.65 3.39 22.80; 3.08 2.02 22.75; 2.32 3.54 22.42; 4.76 1.87 22.42; 0.25 1.53 20.87; 2.52 3.93 20.86; -0.09 1.81 19.30; 2.32 3.49 19.31; 3.06 1.95 19.09; 0.66 3.31 18.85; 0.65 0.55 18.35; 3.09 4.69 18.36; 2.34 0.73 18.12; 4.75 4.53 17.84; 2.78 1.23 16.63; 1.86 4.04 6.00; 0.24 1.29 8.30; 1.08 5.39 10.58; 1.86 4.04 12.95; 0.05 4.12 15.54; 1.86 1.29 6.00; 0.24 4.03 8.30; 1.08 2.69 10.57; 1.91 1.32 12.75; 0.17 1.35 14.99; 4.28 5.41 6.00; 2.67 2.66 8.30; 3.51 1.30 10.53; 4.31 5.41 12.84; 2.49 5.40 15.09; 4.28 2.66 6.00; 2.67 5.41 8.30; 3.50 4.04 10.59; 4.30 2.72 12.85; 2.48 2.74 15.18"}, "run_times": ["structure search with the learned potential PET-MAD and D3 (70 atoms): 182 s on 16 vCPUs (AMD EPYC).", "r²SCAN+rVV10 relaxation of the stack in our DFT code (70 atoms): 187 s on 16 vCPUs (AMD EPYC).", "r²SCAN+rVV10 gating of the stack with frozen ions in our DFT code, 2 runs (70 atoms): 307 to 310 s each on 16 vCPUs (AMD EPYC).", "r²SCAN+rVV10 dielectric response of the bulk crystal in our DFT code (10 atoms): 39 s on 16 vCPUs (AMD EPYC)."]}